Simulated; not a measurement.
{"formula": "Ti6CO2N3", "space_group": "C2/m", "property": "plasma frequency and Fermi velocity", "method": {"name": "r²SCAN", "program": "The DFT code and BoltzTraP2 26.3.1", "known_error": "In our tests on 28 metals, its plasma frequencies missed the measured ones by 13% in the median and were mostly too high, most of all in the magnets Fe and FeSn, at 1.7 and 2.6 times the measured."}, "notes": ["BoltzTraP2 interpolated the bands from 4069 irreducible k-points. The sums over the Fermi surface are at 300 K, without spin–orbit coupling. The plasma frequency is Drude's, unscreened. All electrons are taken to have one mean free path λ, which isn't calculated. Correlations that make electrons heavier are left out."], "structure": {"cell": {"a": 5.226, "b": 9.082, "c": 5.205, "beta": 109.43}, "sites": [["Ti", "4i", 0.232, 0, 0.739], ["Ti", "8j", 0.2464, 0.1579, 0.2661], ["C", "2a", 0, 0, 0], ["O", "4g", 0, 0.3321, 0], ["N", "2d", 0, 0.5, 0.5], ["N", "4h", 0, 0.1701, 0.5]], "relaxed_in": "r²SCAN", "starting_structure": "a calculated one from the Alexandria database"}, "values": {"plasma_frequency_eV": 4.11, "rms_fermi_velocity_1e5_m_per_s": 3.78, "resistivity_times_mean_free_path_1e-16_ohm_m2": 11.8, "lowest_plasma_frequency_eV": 3.07, "highest_plasma_frequency_eV": 4.9, "resistivity_times_mean_free_path_along_best_axis_1e-16_ohm_m2": 8.53, "resistivity_times_mean_free_path_along_worst_axis_1e-16_ohm_m2": 19.4}, "ground_state": {"method": "r²SCAN", "program": "dft", "energy_above_hull_meV_per_atom": 14, "magnetic_order": "none"}, "notes_on_the_results": {"notes": ["The plasma frequency is 4.90 eV at 12° from a, 4.15 along b and 3.07 at 12° from the normal to the ab plane, with a root mean square of 4.11. On their own k-mesh, these sums have 0.44 states per eV and atom at the Fermi level.", "The resistivity times λ is 8.53 × 10⁻¹⁶ Ω m² at 13° from a, 11.8 along b and 19.4 at 13° from the normal to the ab plane, with a harmonic mean of 11.8."]}, "run_times": {"this_property": ["r²SCAN single point with band energies, 9 runs (12 atoms, 448 k-points): from 10 s (bands at 183 k-points) to 29 s (bands at 1,357 k-points) on 16 vCPUs (AMD EPYC), summing to 2.6 min.", "BoltzTraP2, band interpolation and Boltzmann transport, 3 runs (12 atoms, 6 bands): from 5 s (183 irreducible k-points) to 8 s (1,241 irreducible k-points) on 4 vCPUs (AMD EPYC), summing to 19 s.", "BoltzTraP2, band interpolation and Boltzmann transport (12 atoms, 6 bands, 4,069 irreducible k-points): 40 s on 32 vCPUs (AMD EPYC).", "Together these used 64 vCPU-minutes."]}}